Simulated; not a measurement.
{"formula": "CuAu2Zn4", "space_group": "R-3m", "property": "relaxed structure and formation energy", "method": {"name": "r²SCAN", "program": "our DFT code", "known_error": "On alloys and other crystals with few anions or none in our tests, it missed measured formation enthalpies by 0.05 eV per atom and volumes by 1.5% on average. Its competing phases and elements may have used any of our builds. Put on one zero, their energies agreed within 0.13 meV per atom in nine of ten, but about one magnetic run in fifty ended in another state."}, "notes": ["A learned potential took the relaxation's first steps, and DFT finished it. No distortion of lower symmetry was looked for, except any that an order of spins or orbitals brings, so the crystal may be unstable against one.", "The values with spin–orbit coupling rest on a further run, with no atom moved. All the others leave it out. In our tests on six compounds, our DFT code and VASP differed by 0.01 eV per atom on average in the coupling's effect on the formation energy.", "The hull is built from a list of measured and predicted phases of these elements, in the same method. Most of those were relaxed by a learned potential and then loosely by DFT, which in a few left the potential's cell as it was.", "In our tests the cohesive energies of 22 transition metals missed by 0.4 eV per atom on average, and a compound carries its elements' errors in proportion.", "The states at the Fermi level are averaged over about 0.1 eV.", "A label such as Zn1 counts that element's sites, in the structure's order.", "The formation energy is relative to fcc Cu, fcc Au and hcp Zn.", "Our list of phases has no other structure of this formula, so none was compared."], "values": {"formation_energy_eV_per_atom": -0.176, "energy_above_hull_meV_per_atom": 11, "cohesive_energy_eV_per_atom": 2.55, "band_gap_eV": 0.0, "states_at_fermi_level_per_eV_per_atom": 0.27, "unenhanced_sommerfeld_coefficient_mJ_per_K2_per_mol_of_atoms": 0.64, "density_g_per_cm3": 10.82, "volume_Å3_per_atom": 15.76, "magnetic_order": "none", "formation_energy_with_spin_orbit_eV_per_atom": -0.191, "band_gap_with_spin_orbit_eV": 0.0, "states_at_fermi_level_with_spin_orbit_per_eV_per_atom": 0.27, "dimensions_of_bonding": 3, "is_polar": false, "nearest_neighbours_Å": {"Au–Zn": 2.58, "Cu–Zn": 2.62}, "neighbours": {"Cu": "8 Zn (2 at 2.62 and 6 at 2.67 Å) and 6 Au at 3.00 Å", "Au": "8 Zn at 2.58 to 2.66 Å and 3 Cu at 3.00 Å", "Zn1": "4 Au (1 at 2.58 and 3 at 2.66 Å), 1 Cu at 2.62 Å and 6 Zn at 2.98 Å", "Zn2": "4 Au (3 at 2.59 and 1 at 2.65 Å), 3 Cu at 2.67 Å and 3 Zn at 2.98 Å"}, "lowest_mixture_of_other_formulas": [{"formula": "AuZn", "space_group": "P2_13", "share_of_atoms": 0.514, "formation_energy_eV_per_atom": -0.232, "structure_is_by_analogy": true}, {"formula": "Cu5Zn8", "space_group": "I-43m", "share_of_atoms": 0.371, "formation_energy_eV_per_atom": -0.126, "structure_is_from": "the Materials Project"}, {"formula": "AuZn3", "space_group": "Pm-3n", "share_of_atoms": 0.114, "formation_energy_eV_per_atom": -0.18, "structure_is_from": "the Materials Project"}], "energy_above_that_mixture_meV_per_atom": 11}, "structure": {"cell": {"a": 4.304, "c": 20.622}, "sites": [["Cu", "3a", 0, 0, 0], ["Au", "6c", 0, 0, 0.2518], ["Zn", "6c", 0, 0, 0.1269], ["Zn", "6c", 0, 0, 0.3802]], "relaxed_in": "r²SCAN", "before_relaxation": {"source": "a calculated one from the Alexandria database", "space_group": "R-3m", "cell": {"a": 4.402, "c": 20.657}, "sites": [["Cu", "3a", 0, 0, 0], ["Au", "6c", 0, 0, 0.2523], ["Zn", "6c", 0, 0, 0.1267], ["Zn", "6c", 0, 0, 0.3821]]}}, "notes_on_the_results": {"notes": ["The AuZn in the mixture lies 10 meV per atom below a measured form, which is in space group Pm-3m (COD 1510322).", "No lower state came from starting with parallel spins."]}, "run_times": {"relaxation_and_ground_state": ["The learned potential PET-MAD, first guess at the structure, which DFT may not use (7 atoms): 14 s on 4 vCPUs (Intel Xeon).", "Our DFT code, r²SCAN single point, 5 runs (7 atoms): from 7 s (320 k-points, light settings) to 12 s (864 k-points) on 4 vCPUs (AMD EPYC), summing to 45 s.", "Our DFT code, r²SCAN relaxation (7 atoms, 392 k-points, 6 steps): 18 s on 4 vCPUs (AMD EPYC).", "Our DFT code, r²SCAN single point with band energies (7 atoms, 500 k-points, bands at 213 k-points): 15 s on 4 vCPUs (AMD EPYC).", "Our DFT code, r²SCAN single point with density of states (7 atoms, 196 k-points, 1,568-point k-mesh for the density of states): 11 s on 4 vCPUs (AMD EPYC).", "Our DFT code, r²SCAN+SOC single point with density of states (7 atoms, 196 k-points, 1,568-point k-mesh for the density of states): 16 s on 16 vCPUs (AMD EPYC).", "Together these used 11 vCPU-minutes."]}}